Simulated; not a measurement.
{"formula": "LaRuIn4", "space_group": "Pmma", "property": "Mössbauer parameters", "of": {"nucleus": "99Ru"}, "method": {"name": "r²SCAN", "program": "dft", "known_error": "In our tests its isomer shifts missed 11 measured ones by 0.06 mm/s on average, of a range of 1.9."}, "notes": ["The parameters are for atoms at rest. Velocities are for the γ ray of 89.4 keV. The coupling is eQVzz, for the excited level's tabulated quadrupole moment Q of +231 mb (Stone, IAEA, INDC(NDS)-0833, 2021).", "The isomer shift is against Ru metal, from the density at the nucleus by a straight line that is fitted to the measured shifts of 11 sites. Four of those are complex ions, which we calculated in salts of our own choice. We haven't compared this nucleus's calculated couplings with measured ones.", "Spin–orbit coupling is left out, which can move the gradients at and beside In. In our tests it moved some heavy elements' by next to nothing, and Bi's in Bi₂Se₃ by over half."], "caution": "Some of these results are doubtful; see the notes after them.", "structure": {"cell": {"a": 8.51, "b": 4.439, "c": 7.486}, "sites": [["La", "2e", 0.25, 0, 0.3913], ["Ru", "2e", 0.25, 0, 0.7973], ["In", "2a", 0, 0, 0], ["In", "2f", 0.25, 0.5, 0.053], ["In", "4j", 0.0646, 0.5, 0.6882]], "relaxed_in": "r²SCAN", "starting_structure": "a calculated one from the Alexandria database"}, "values": {"sites": {"Ru": {"isomer_shift_mm_per_s": -0.56, "quadrupole_coupling_mm_per_s": -0.02}}}, "ground_state": {"method": "r²SCAN", "program": "dft", "energy_above_hull_meV_per_atom": 0, "magnetic_order": "none"}, "notes_on_the_results": {"notes": ["At Ru, a coarser mesh of k-points changes the quadrupole coupling by 0.01 mm/s.", "So its gradient, in 10²¹ V/m², isn't given as a value: Vzz = −0.194 along b and η = 0.31.", "By Löwdin's projections, Ru's d orbitals hold 7.61 electrons, and dxy + dx²−y² − (dxz + dyz)/2 − dz² is −0.03, with z along the axis of Vzz. These counts move charge from anions to cations, so they compare only between sites with like neighbours, and to about 0.03 electron. A positive imbalance makes Vzz more positive, but uneven p orbitals, which aren't counted, often outweigh it."]}, "run_times": {"this_property": ["r²SCAN single point with electric field gradients, 2 runs (12 atoms): 14 s (320 k-points) and 23 s (672 k-points) on 16 vCPUs (AMD EPYC).", "r²SCAN single point (12 atoms, 320 k-points): 19 s on 16 vCPUs (AMD EPYC).", "Together these used 15 vCPU-minutes."]}}